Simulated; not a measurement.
{"formula": "Sr2In2Sn", "space_group": "C2/m", "property": "relaxed structure and formation energy", "method": {"name": "r²SCAN", "program": "dft", "known_error": "On alloys and other crystals with few anions or none in our tests, it missed measured formation enthalpies by 0.05 eV per atom and volumes by 1.5% on average. Its competing phases and elements may have used any of our builds. Put on one zero, their energies agreed within 0.13 meV per atom in nine of ten, but about one magnetic run in fifty ended in another state."}, "notes": ["A learned potential took the relaxation's first steps, and DFT finished it. No distortion of lower symmetry was looked for, except any that an order of spins or orbitals brings, so the crystal may be unstable against one.", "The values with spin–orbit coupling rest on a further run, with no atom moved. All the others leave it out.", "The hull is built from a list of measured and predicted phases of these elements, in the same method. Most of those were relaxed by a learned potential and then loosely by DFT, which in a few left the potential's cell as it was.", "The states at the Fermi level are averaged over about 0.1 eV.", "A label such as Sr1 counts that element's sites, in the structure's order.", "The formation energy is relative to fcc Sr (ferromagnetic in r²SCAN, unlike the real metal; the moments lower that metal by about 8 meV per Sr atom), tetragonal In and grey Sn.", "Our list of phases has no other structure of this formula, so none was compared.", "r²SCAN puts grey tin, the reference for Sn, about 0.1 eV per atom too far below white tin, the metal (against the real difference in Mehl et al., arXiv:2010.07168). So a metal's formation energy can be about 0.1 eV too high for each Sn atom, as our fit to measured intermetallics also finds, with a wide scatter. That changes its energy above the hull only where elemental Sn is a competing phase."], "structure": {"cell": {"a": 12.7, "b": 4.708, "c": 12.495, "beta": 115.97}, "sites": [["Sr", "4i", 0.0987, 0, 0.3953], ["Sr", "4i", 0.2889, 0, 0.8371], ["In", "4i", 0.0737, 0, 0.9432], ["In", "4i", 0.3767, 0, 0.3935], ["Sn", "4i", 0.4389, 0, 0.1918]], "relaxed_in": "r²SCAN", "before_relaxation": {"source": "a calculated one from the Alexandria database", "space_group": "C2/m", "cell": {"a": 12.621, "b": 4.781, "c": 12.555, "beta": 116.84}, "sites": [["Sr", "4i", 0.0946, 0, 0.3935], ["Sr", "4i", 0.2924, 0, 0.829], ["In", "4i", 0.0874, 0, 0.9536], ["In", "4i", 0.3735, 0, 0.3945], ["Sn", "4i", 0.4323, 0, 0.1882]]}}, "values": {"formation_energy_eV_per_atom": -0.593, "energy_above_hull_meV_per_atom": 98, "cohesive_energy_eV_per_atom": 2.92, "band_gap_eV": 0.0, "states_at_fermi_level_per_eV_per_atom": 0.28, "unenhanced_sommerfeld_coefficient_mJ_per_K2_per_mol_of_atoms": 0.66, "density_g_per_cm3": 5.18, "volume_Å3_per_atom": 33.58, "magnetic_order": "none", "formation_energy_with_spin_orbit_eV_per_atom": -0.597, "band_gap_with_spin_orbit_eV": 0.0, "states_at_fermi_level_with_spin_orbit_per_eV_per_atom": 0.28, "dimensions_of_bonding": 3, "is_polar": false, "nearest_neighbours_Å": {"In–In": 2.8, "In–Sn": 2.86, "Sr–Sn": 3.41, "Sr–In": 3.45}, "neighbours": {"Sr1": "2 Sn at 3.41 Å, 6 In at 3.45 to 3.82 Å and 6 Sr at 4.28 to 4.49 Å", "Sr2": "7 In at 3.45 to 4.02 Å, 4 Sn (2 at 3.62, 1 at 3.63 and 1 at 3.98 Å) and 3 Sr (2 at 4.43 and 1 at 4.49 Å)", "In1": "1 In at 2.80 Å, 2 Sn at 2.86 Å and 6 Sr at 3.45 to 4.02 Å", "In2": "1 Sn at 2.95 Å, 1 In at 3.10 Å and 7 Sr at 3.45 to 3.67 Å", "Sn": "3 In (2 at 2.86 and 1 at 2.95 Å) and 6 Sr at 3.41 to 3.98 Å"}, "lowest_mixture_of_other_formulas": [{"formula": "SrIn2", "space_group": "P6_3/mmc", "share_of_atoms": 0.6, "formation_energy_eV_per_atom": -0.621, "structure_is_from": "the Materials Project"}, {"formula": "SrSn", "space_group": "Cmcm", "share_of_atoms": 0.4, "formation_energy_eV_per_atom": -0.795, "structure_is_from": "the Materials Project"}], "energy_above_that_mixture_meV_per_atom": 98}, "notes_on_the_results": {"notes": ["No moments survive from a start with parallel spins.", "Its electrons could fill whole bands, but these overlap the next by at least 1.15 eV."]}, "run_times": {"relaxation_and_ground_state": ["The learned potential PET-MAD, first guess at the structure, which DFT may not use (10 atoms): 10 s on 4 vCPUs (AMD EPYC).", "r²SCAN single point, 2 runs (10 atoms): 17 s (120 k-points, light settings) and 27 s (30 k-points, spin-polarised) on 4 vCPUs (Intel Xeon).", "r²SCAN single point, 2 runs (10 atoms): 7 s (288 k-points) and 10 s (120 k-points, spin-polarised, light settings) on 16 vCPUs.", "r²SCAN relaxation (10 atoms, 135 k-points, 6 steps): 10 s on 16 vCPUs (AMD EPYC).", "r²SCAN single point with band energies (10 atoms, 162 k-points, bands at 182 k-points): 11 s on 16 vCPUs (AMD EPYC).", "r²SCAN single point with density of states (10 atoms, 64 k-points, 512-point k-mesh for the density of states): 35 s on 16 vCPUs (Intel Xeon).", "r²SCAN+SOC single point with density of states (10 atoms, 64 k-points, 512-point k-mesh for the density of states): 34 s on 16 vCPUs (AMD EPYC).", "Together these used 32 vCPU-minutes."]}}